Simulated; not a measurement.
{"formula": "Ca2AuN", "space_group": "Cmcm", "property": "Bader charges", "method": {"name": "r²SCAN, with Bader's analysis of the density", "program": "our DFT code", "known_error": "In our tests on over 100 crystals, our DFT code's and VASP's mean charges of an element differed by 0.01 e in the median, and by about 0.3 e at most, in perchlorates, where our DFT code's match a calculation with all the electrons."}, "notes": ["A Bader charge is not an oxidation state: in a salt it's usually smaller, and in an alloy it also counts how the atoms share the space.", "Our own script averages the atoms' charges, and gives any maximum of the density on a bond between two like atoms of a non-metal or metalloid to those atoms.", "Electrons between the atoms, as in an electride, count as an atom's unless the density has a maximum there.", "The values leave out spin–orbit coupling."], "caution": "The crystal's structure or ground state is in some doubt; see the notes after the results.", "structure": {"cell": {"a": 3.533, "b": 18.124, "c": 4.915}, "sites": [["Ca", "4c", 0, 0.1044, 0.25], ["Ca", "4c", 0, 0.2838, 0.25], ["Au", "4c", 0, 0.4596, 0.25], ["N", "4c", 0, 0.6932, 0.25]], "relaxed_in": "r²SCAN", "starting_structure": "a measured one from the Crystallography Open Database"}, "values": {"mean_charges_e": {"Ca": 1.41, "Au": -0.86, "N": -1.95}, "mean_basin_volumes_Å3": {"Ca": 13.6, "Au": 31.3, "N": 20.2}}, "ground_state": {"method": "r²SCAN", "program": "our DFT code", "energy_above_hull_meV_per_atom": 0, "magnetic_order": "none"}, "notes_on_the_results": {"notes": ["The remaining notes are on the crystal's structure and ground state.", "The ground state's bands, in r²SCAN, touch or overlap only slightly, and that functional can close a real gap."]}, "run_times": {"this_property": ["Our DFT code, r²SCAN single point with Bader charges (8 atoms, 288 k-points): 13 s on 4 vCPUs (Intel Xeon)."]}}